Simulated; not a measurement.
{"film": "amorphous HfAl₂O₅", "guest": "Pt", "method": "Plane-wave PAW DFT in our DFT code, at Γ, in fixed periodic cells with one added atom of the guest. Many starts were proposed by a learned potential, and r²SCAN found every structure here, with a cutoff of 330 eV, coarse grids and a held total spin. Energies are single points at those structures, with a free spin and the program's search for lower electronic states, in r²SCAN, r²SCAN+rVV10 and PBEsol at 570 eV, and in HSE06 and DD-PBE0 at 510 eV. (The cutoffs are smooth, and the program's warnings quote their upper ends, 10% higher.) Another method may prefer another site, spin or path than r²SCAN's. DD-PBE0 is PBE0 with 1/ε∞ of exact exchange, here 0.3. A full shell with a wide gap was tested for a magnetic state only in r²SCAN. There is no spin–orbit coupling, and no thermal or zero-point term. A cell's highest filled and lowest empty Kohn–Sham levels are given where they lie at the guest, shifted for its images, which can put them outside the gap.", "cells": "The film is modelled by 6 periodic cells, with no surface, which were chosen from 8 for a low energy and a wide gap. First the learned potential PET-MAD-S 1.6 quenched them from the melt at a median rate of about 70 K/ps, with springs to keep hot anions from pairing. r²SCAN, in an earlier build of our DFT code, then aged each by keeping whichever of over 100 local disturbances lowered it, and r²SCAN+rVV10 relaxed it to zero stress. This record uses 2 of them.", "check_against_measurements": "We found no measured energy of solution or charge level to check these against. Ten ions' bonds in silica, two silicate glasses and As₂Se₃ were a mean of 3.7% from those in X-ray absorption, and mostly too long, which missed our mark of 3%. The measured ions have compensating charges nearby, which these lack, and six are in a glass of another composition.", "known_errors": "Cells scatter by a median 0.14 eV, and in 10 trials another seed's first search moved the stablest energy by a mean of 0.15 eV (each about 6% of a typical one), and at worst by 0.65 eV. In cells four times as large, 9 energies at charge +1 moved by a mean of 0.02 eV (about 1%), 16 at +2 by 0.10 eV (2%), and 10 at higher charges by 0.25 eV (5%), and at worst by 0.53 eV. About a tenth of charged sites have a potential that is centred away from the guest, and can be further off. VASP's r²SCAN, at the same structures, differed from 21 energies of solution by a mean of 0.04 eV (1.5%). A search twice as hard found a site over 0.1 eV lower for 16 of 81 charges, and ended that much higher for 3. Real films have rarer and deeper sites, and other defects, than a few small cells do, and their density may differ.", "film_alone": {"atoms_in_a_cell": {"Al": 28, "Hf": 14, "O": 70}, "density_g_per_cm3": 5.83, "r²SCAN_permittivity_at_Γ_as_a_median_of_three_cells": {"static": 13.56, "optical": 3.38}, "gap_at_Γ_eV": {"r²SCAN": 4.77, "r²SCAN+rVV10": 4.72, "PBEsol": 4.12, "HSE06": 5.89, "DD-PBE0": 7.15}}, "definitions": "An energy of solution is that of moving one atom from its own crystal (fcc Pt, relaxed in each semilocal method on a dense mesh), or from the vacuum, to the lowest site found in a cell. Any electrons go to or from the middle of that method's gap. A real contact sets another Fermi level, and each eV higher adds the charge × 1 eV, so a negative energy needn't mean that the metal dissolves. A charge is the whole cell's, and needn't be the guest's oxidation state. Its images are corrected by Kumagai and Oba's scheme. Charges from −1 to +4 were tried. A learned potential relaxed over 100 starts in a cell, in its voids and its bonds, and at each charge r²SCAN relaxed the lowest few and some others. In cell 1 r²SCAN also started from low sites found there for Co, Hf and Ga. In cell 2 r²SCAN also started from low sites found there for Ir and Ta. The guest replaces no atom, so a slow reaction with the film could end lower. A charge has values only if r²SCAN leaves no loose electron, hole or spin in the film in at least half of the cells, though the film's own bonds may take up or give a pair of electrons. A level under 0 or over the gap lies in a band. Two of the film's atoms count as bonded up to 0.33 Å over their covalent radii's sum, unless both are Si, Ge, B or P and they share two or more N, O or C neighbours. A bond is listed as broken or made only if their distance also changes by over 0.5 Å, and a metal's contacts with metals, Si or Ge aren't listed.", "stablest_charge_at_mid-gap": {"r²SCAN": "+2", "PBEsol": "+2", "HSE06": "+2", "DD-PBE0": "+2"}, "its_mean_energy_of_solution_eV": {"from_the_free_atom": {"PBEsol": -4.32, "HSE06": -3.31, "DD-PBE0": -3.41}}, "references'_moments_μB": {"the_free_atom": 2.0}, "mean_charge_levels_over_the_valence_edge_eV": {"r²SCAN": {"+4/+2": 0.55, "+2/0": 2.41, "0/−1": 3.71}, "r²SCAN+rVV10": {"+4/+2": 0.54, "+2/0": 2.4, "0/−1": 3.69}, "PBEsol": {"+4/+2": 0.38, "+2/0": 2.19, "0/−1": 3.38}, "HSE06": {"+4/+2": 1.3, "+2/0": 3.29, "0/−1": 4.59}, "DD-PBE0": {"+4/+2": 1.97, "+2/0": 4.01, "0/−1": 5.32}}, "methods_agree_on": {"the_stablest_charge": true, "the_sign_from_its_crystal": true, "the_sign_from_the_free_atom": true}, "by_charge": {"−1": {"mean_from_its_crystal_eV": {"r²SCAN+rVV10": 3.41, "PBEsol": 3.67}, "mean_from_the_free_atom_eV": {"r²SCAN+rVV10": -2.7, "PBEsol": -2.74, "HSE06": -0.97, "DD-PBE0": -0.8}, "r²SCAN_lowest_sites": {"cell 1": {"charge_correction_in_that_eV": 0.1, "film's_bonds_changed": {"broken": {"Al–O": 13, "Hf–O": 7}, "made": {"Al–O": 8, "Hf–O": 6}}, "neighbours_Å": "O 2.06, O 2.11, O 2.61, Hf 2.85, Al 2.93", "guest's_Bader_charge_e": -0.55, "cell's_moment_μB": 1.0, "guest's_Hirshfeld_moment_μB": 0.16}, "cell 2": {"charge_correction_in_that_eV": 0.14, "film's_bonds_changed": {"broken": {"Al–O": 1, "Hf–O": 3}, "made": {"Al–O": 1, "Hf–O": 3}}, "neighbours_Å": "O 2.23, Al 2.75, Hf 2.76, Hf 2.77, Hf 3.00", "guest's_Bader_charge_e": -0.66, "cell's_moment_μB": 1.0, "guest's_Hirshfeld_moment_μB": 0.57, "highest_filled_level": {"over_the_film's_valence_edge_eV": 2.03, "share_on_the_guest": 0.45}, "lowest_empty_level": {"over_the_film's_valence_edge_eV": 3.42, "share_on_the_guest": 0.54}}}}, "0": {"mean_from_its_crystal_eV": {"r²SCAN+rVV10": 2.08, "PBEsol": 2.36}, "mean_from_the_free_atom_eV": {"r²SCAN+rVV10": -4.03, "PBEsol": -4.06, "HSE06": -2.61, "DD-PBE0": -2.55}, "r²SCAN_lowest_sites": {"cell 1": {"film's_bonds_changed": {"broken": {"Al–O": 10, "Hf–O": 6}, "made": {"Al–O": 3, "Hf–O": 6}}, "neighbours_Å": "O 2.06, O 2.11, Hf 2.64", "guest's_Bader_charge_e": -0.2, "cell's_moment_μB": 0, "highest_filled_level": {"over_the_film's_valence_edge_eV": 1.58, "share_on_the_guest": 0.56}}, "cell 2": {"film's_bonds_changed": {"broken": {"Al–O": 2, "Hf–O": 3}, "made": {"Al–O": 1, "Hf–O": 3}}, "neighbours_Å": "O 2.10, O 2.11, Hf 2.75, Hf 2.79, Hf 3.08", "guest's_Bader_charge_e": -0.14, "cell's_moment_μB": 0, "highest_filled_level": {"over_the_film's_valence_edge_eV": 1.08, "share_on_the_guest": 0.65}, "lowest_empty_level": {"over_the_film's_valence_edge_eV": 4.51, "share_on_the_guest": 0.28}}}}, "+1": {"mean_from_its_crystal_eV": {"r²SCAN": 2.25, "r²SCAN+rVV10": 2.12, "PBEsol": 2.35}, "mean_from_the_free_atom_eV": {"r²SCAN": -3.41, "r²SCAN+rVV10": -3.99, "PBEsol": -4.07, "HSE06": -2.83, "DD-PBE0": -2.85}, "r²SCAN_lowest_sites": {"cell 1": {"charge_correction_in_that_eV": 0.02, "film's_bonds_changed": {"broken": {"Al–O": 10, "Hf–O": 6}, "made": {"Al–O": 3, "Hf–O": 6}}, "neighbours_Å": "O 2.07, O 2.08, O 2.24, O 2.56", "guest's_Bader_charge_e": 0.31, "cell's_moment_μB": 1.0, "guest's_Hirshfeld_moment_μB": 0.63, "highest_filled_level": {"over_the_film's_valence_edge_eV": 0.91, "share_on_the_guest": 0.49}, "lowest_empty_level": {"over_the_film's_valence_edge_eV": 2.39, "share_on_the_guest": 0.59}}, "cell 2": {"charge_correction_in_that_eV": 0.06, "film's_bonds_changed": {"broken": {"Al–O": 9, "Hf–O": 8}, "made": {"Al–O": 13, "Hf–O": 5}}, "guest's_Bader_charge_e": 0.38, "cell's_moment_μB": 1.0, "guest's_Hirshfeld_moment_μB": 0.6, "highest_filled_level": {"over_the_film's_valence_edge_eV": 1.31, "share_on_the_guest": 0.48}, "lowest_empty_level": {"over_the_film's_valence_edge_eV": 2.7, "share_on_the_guest": 0.53}}}}, "+2": {"mean_from_the_free_atom_eV": {"PBEsol": -4.32, "HSE06": -3.31, "DD-PBE0": -3.41}, "r²SCAN_lowest_sites": {"cell 1": {"charge_correction_in_that_eV": 0.12, "film's_bonds_changed": {"broken": {"Al–O": 12, "Hf–O": 5}, "made": {"Al–O": 6, "Hf–O": 5}}, "neighbours_Å": "O 2.02, O 2.03, O 2.04, O 2.10, O 2.59", "guest's_Bader_charge_e": 0.79, "cell's_moment_μB": 0, "highest_filled_level": {"over_the_film's_valence_edge_eV": 0.92, "share_on_the_guest": 0.62}, "lowest_empty_level": {"over_the_film's_valence_edge_eV": 3.88, "share_on_the_guest": 0.48}}, "cell 2": {"charge_correction_in_that_eV": 0.34, "film's_bonds_changed": {"broken": {"Al–O": 10, "Hf–O": 8}, "made": {"Al–O": 13, "Hf–O": 5}}, "guest's_Bader_charge_e": 0.78, "cell's_moment_μB": 0, "highest_filled_level": {"over_the_film's_valence_edge_eV": -0.1, "share_on_the_guest": 0.49}, "lowest_empty_level": {"over_the_film's_valence_edge_eV": 3.01, "share_on_the_guest": 0.43}}}}, "+4": {"mean_from_its_crystal_eV": {"r²SCAN": 5.82, "r²SCAN+rVV10": 5.64, "PBEsol": 5.46}, "r²SCAN_lowest_sites": {"cell 1": {"charge_correction_in_that_eV": 1.22, "film's_bonds_changed": {"broken": {"Al–O": 12, "Hf–O": 6}, "made": {"Al–O": 8, "Hf–O": 6}}, "neighbours_Å": "O 2.00, O 2.02, O 2.03, O 2.03, O 2.06, O 2.07", "guest's_Bader_charge_e": 1.56, "cell's_moment_μB": 0, "highest_filled_level": {"over_the_film's_valence_edge_eV": -0.42, "share_on_the_guest": 0.32}, "lowest_empty_level": {"over_the_film's_valence_edge_eV": 2.25, "share_on_the_guest": 0.45}}, "cell 2": {"charge_correction_in_that_eV": 1.64, "film's_bonds_changed": {"broken": {"Al–O": 1, "Hf–O": 2}, "made": {"Al–O": 1, "Hf–O": 1}}, "guest's_Bader_charge_e": 1.49, "cell's_moment_μB": 0, "lowest_empty_level": {"over_the_film's_valence_edge_eV": 1.63, "share_on_the_guest": 0.46}}}}}, "doubts": ["Some of these results are doubtful; see the notes after them."], "notes_on_the_results": {"doubts": ["At charge −1 in cell 1, the program questions the state or energy in r²SCAN+rVV10 and PBEsol (reoriented_spins).", "At charge −1 in cell 1, the charge may only just stay at the guest, as it didn't in the search's first look, which can have been at another site.", "At charge −1 in cell 1, the film ends 1.88 eV lower in r²SCAN once the guest is taken out again, and that gain isn't counted.", "At charge −1 in cell 2, the film ends 0.26 eV lower in r²SCAN once the guest is taken out again, and that gain isn't counted.", "At charge 0 in cell 1, a site that was lower only by the film's own settling was passed over.", "At charge 0 in cell 1, the film ends 0.92 eV lower in r²SCAN once the guest is taken out again, and that gain isn't counted.", "At charge 0 in cell 2, a site that was lower only by the film's own settling was passed over.", "At charge 0 in cell 2, the film ends 0.26 eV lower in r²SCAN once the guest is taken out again, and that gain isn't counted.", "At charge +1 in cell 1, a site that was lower only by the film's own settling was passed over.", "At charge +1 in cell 1, the film ends 0.92 eV lower in r²SCAN once the guest is taken out again, and that gain isn't counted.", "At charge +3, the cells' sites rank quite differently in PBEsol than in r²SCAN, so the mean there is probably too high, and its levels unsure.", "At charge +4, the cells' sites rank quite differently in PBEsol than in r²SCAN, so the mean there is probably too high, and its levels unsure."]}, "run_times": ["the guest's starting places, by geometry alone, 2 runs: 7 to 10 s each on 4 vCPUs (AMD EPYC 9755).", "relaxations with a learned potential, and not DFT, 24 runs (113 atoms): 3 to 24 s each on one shared H100.", "relaxations at each charge, in r²SCAN at the searches' cutoff, in our DFT code, 2 runs (113 atoms): 256 to 278 s each on one H100.", "relaxations at each charge, in r²SCAN at the searches' cutoff, in our DFT code, 14 runs (113 atoms): 408 to 2,446 s each on 4 vCPUs (AMD EPYC 9755).", "relaxations of the film with the guest taken out, in r²SCAN at the searches' cutoff, in our DFT code, 13 runs (112 atoms): 75 to 768 s each on 4 vCPUs (AMD EPYC 9755).", "single points in r²SCAN, with the search for lower states, in our DFT code, 13 runs (112 atoms): 93 to 567 s each on 8 vCPUs (AMD EPYC 9755).", "single points in r²SCAN, then r²SCAN+rVV10, then PBEsol, with the search for lower states, in our DFT code, 14 runs (112 to 113 atoms): 82 to 456 s each on 8 vCPUs (AMD EPYC, AMD EPYC 9755).", "single points in HSE06, then DD-PBE0, with the search for lower states, in our DFT code, 2 runs (112 atoms): 20 to 22 s each on one H200.", "single points in HSE06, then DD-PBE0, with the search for lower states, in our DFT code, 12 runs (113 atoms): 29 to 51 s each on one H100.", "the free atom in r²SCAN, in our DFT code (1 atoms): 597 s on 8 vCPUs (Intel Xeon).", "the free atom in r²SCAN+rVV10, in our DFT code (1 atoms): 1,055 s on 8 vCPUs (Intel Xeon).", "the free atom in PBEsol, in our DFT code (1 atoms): 42 s on 8 vCPUs (AMD EPYC).", "the free atom in HSE06, in our DFT code (1 atoms): 280 s on 8 vCPUs (Intel Xeon).", "the free atom in DD-PBE0, in our DFT code (1 atoms): 137 s on 8 vCPUs (Intel Xeon).", "the guest's own crystal, relaxed in r²SCAN, in our DFT code (1 atoms): 18 s on 8 vCPUs (Intel Xeon).", "the guest's own crystal, relaxed in r²SCAN+rVV10, in our DFT code (1 atoms): 19 s on 8 vCPUs (Intel Xeon).", "the guest's own crystal, relaxed in PBEsol, in our DFT code (1 atoms): 13 s on 8 vCPUs (Intel Xeon)."]}